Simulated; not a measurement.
{"formula": "SrAlSi", "space_group": "P-6m2", "property": "shifts of the vibrations at Γ with pressure", "method": {"name": "harmonic modes at Γ, from force constants by perturbation theory in r²SCAN, in cells with 2% less and more volume, with the shape and atoms relaxed", "program": "The DFT code, with our own scripts for the modes and their slopes", "known_error": "In our only test on a metal, Sb, the slope was nearly twice the measured one, while in 14 insulators without moments, half of 62 measured slopes, all under 10 cm⁻¹ per GPa, were met within 0.4."}, "notes": ["A Grüneisen parameter is −d ln ν/d ln V, and a slope is that times the frequency over the bulk modulus, both at zero pressure and 0 K.", "In our tests, two codes' Grüneisen parameters differed by up to 0.15 for lines above 170 cm⁻¹, and mostly by up to 0.4 for those from 90 to 150, and none under 90 was compared. For a line near 90 cm⁻¹ that pressure softens fast, they were −5.9 and −4.4.", "In our tests on 20 non-magnetic metals in r²SCAN, 1.5 times the k-points along each axis changed the highest line's Grüneisen parameter by 3% or less in 18, and by 10 and 14% in the other two.", "The k-points can move a metal's low modes far: in our tests a denser mesh raised one by half in one metal, and made a large imaginary one real in another."], "caution": "Some of these results are doubtful; see the notes after them.", "values": {"highest_mode_slope_cm-1_per_GPa": 7.9, "highest_mode_gruneisen_parameter": 0.96, "least_gruneisen_parameter_of_modes_from_50_cm-1": 0.96, "modes": [{"frequency_cm-1": 123, "symmetry": "A2″", "allowed_in": "infrared", "gruneisen_parameter": 2.3, "slope_cm-1_per_GPa": 5.4, "kinetic_energy_and_motion": "Si 66%, Al 32%"}, {"frequency_cm-1": 157, "symmetry": "E′", "allowed_in": "Raman and infrared", "gruneisen_parameter": 1.9, "slope_cm-1_per_GPa": 5.8, "kinetic_energy_and_motion": "Sr 39%, Si 33%, Al 28%"}, {"frequency_cm-1": 180, "symmetry": "A2″", "allowed_in": "infrared", "gruneisen_parameter": 1.81, "slope_cm-1_per_GPa": 6.2, "kinetic_energy_and_motion": "Al 49%, Sr 37%"}, {"frequency_cm-1": 435, "symmetry": "E′", "allowed_in": "Raman and infrared", "gruneisen_parameter": 0.96, "slope_cm-1_per_GPa": 7.9, "kinetic_energy_and_motion": "Al 53%, Si 47%; stretches Al–Si"}], "bulk_modulus_GPa": 53, "percent_change_of_axes_for_1_percent_of_volume": {"a": 0.22, "c": 0.56}}, "structure": {"cell": {"a": 4.257, "c": 4.763}, "sites": [["Sr", "1a", 0, 0, 0], ["Al", "1d", "1/3", "2/3", 0.5], ["Si", "1f", "2/3", "1/3", 0.5]], "relaxed_in": "r²SCAN", "starting_structure": "a calculated one from the Materials Project"}, "ground_state": {"method": "r²SCAN", "program": "dft", "energy_above_hull_meV_per_atom": 0, "magnetic_order": "none"}, "notes_on_the_results": {"notes": ["If it's really a metal, free electrons largely hide the infrared lines.", "A separate calculation of its harmonic spectrum, by frozen waves, found no imaginary mode at its own wavevectors."]}, "run_times": {"this_property": ["r²SCAN relaxation in a fixed cell, 5 runs (3 atoms, 3,584 k-points, 1 step): 4 to 7 s each on 16 vCPUs, summing to 26 s.", "r²SCAN DFPT Γ-point phonons with their ground state, 3 runs (3 atoms, 3,584 k-points): 49 s to 2.1 min each on 16 vCPUs, summing to 3.9 min.", "Together these used 70 vCPU-minutes."]}}